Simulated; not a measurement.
{"formula": "Cu2(SeH)Se", "space_group": "C2/m", "property": "Bader charges", "method": {"name": "r²SCAN+rVV10, with Bader's analysis of the density", "program": "our DFT code", "known_error": "In our tests on over 100 crystals, our DFT code's and VASP's mean charges of an element differed by 0.01 e in the median, and by about 0.3 e at most, in perchlorates, where our DFT code's match a calculation with all the electrons."}, "notes": ["Sites are numbered by element in the order of the structure's list, and are given only where an element's atoms differ by 0.05 e or more.", "A Bader charge is not an oxidation state: in a salt it's usually smaller, and in an alloy it also counts how the atoms share the space.", "Our own script averages the atoms' charges, and gives any maximum of the density on a bond between two like atoms of a non-metal or metalloid to those atoms.", "Electrons between the atoms, as in an electride, count as an atom's unless the density has a maximum there."], "caution": "The crystal's structure or ground state is in some doubt; see the notes after the results.", "structure": {"cell": {"a": 14.426, "b": 4, "c": 6.469, "beta": 114.24}, "sites": [["Cu", "4i", 0.0553, 0, 0.3825], ["Cu", "4i", 0.3102, 0, -0.0009], ["H", "4i", 0.2842, 0, 0.5126], ["Se", "4i", 0.1255, 0, 0.7868], ["Se", "4i", 0.3812, 0, 0.7156]], "relaxed_in": "r²SCAN+rVV10", "starting_structure": "a calculated one from the Alexandria database"}, "values": {"mean_charges_e": {"Cu": 0.44, "H": -0.07, "Se": -0.41}, "charges_of_unlike_sites_e": {"Se1": -0.6, "Se2": -0.22}, "mean_basin_volumes_Å3": {"Cu": 14.1, "H": 6.1, "Se": 25.4}}, "ground_state": {"method": "r²SCAN+rVV10", "program": "our DFT code", "energy_above_hull_meV_per_atom": 31, "magnetic_order": "none"}, "notes_on_the_results": {"notes": ["The remaining notes are on the crystal's structure and ground state.", "The crystal's relaxation moved far from the starting structure.", "The crystal's strongest bonds, judged by their lengths, formed layers before its relaxation, and now form a three-dimensional network."]}, "run_times": {"this_property": ["Our DFT code, r²SCAN+rVV10 single point with Bader charges (10 atoms, 512 k-points): 25 s on 16 vCPUs (Intel Xeon)."]}}